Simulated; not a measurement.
{"formula": "FeTe3O7Br", "space_group": "P2_1/c", "property": "effective masses", "method": {"name": "r²SCAN+U without spin–orbit coupling or phonons, as the bare bands' conductivity masses, averaged over each edge's carriers at 300 K", "program": "The DFT code and BoltzTraP2 26.3.1"}, "notes": ["A carrier's mass is the harmonic mean over directions.", "The distance to the next band is the least at one k-point, among the states within 0.1 eV of the edge.", "Spin–orbit coupling on its heavy atoms can change the masses markedly.", "The moments are held in their order, which a real crystal may have lost at 300 K. Another order, even of nearly the same energy, can halve or double a heavy mass.", "Values are capped at 50 mₑ. A heavier mass is only rough, and the interpolation's noise can make it far too light.", "These masses can depend strongly on the U, and with the same U two codes differed by a quarter in one of our tests. Real carriers in such a crystal may hop as small polarons, which are left out.", "Coordinates of k are in the reciprocal axes of the conventional cell.", "The remaining notes are on the crystal's structure and ground state.", "In our tests on oxides, the gap in r²SCAN with a U missed measured ones by 0.5 eV on average, and was about as often too wide as too narrow.", "r²SCAN+U can choose the wrong magnetic order, or give one to a crystal that really has none."], "caution": "Some of these results are doubtful; see the notes after them.", "values": {"electron_mass_mₑ": "over 50", "electron_masses_by_direction_mₑ": {"along c": 23, "along b": "over 50", "normal to the bc plane": "over 50"}, "electron_density_of_states_mass_mₑ": 17, "effective_density_of_conduction_states_at_300_K_per_cm3": 1.7e+21, "conduction_bottom_at": "Γ", "distance_to_the_next_conduction_band_of_its_spin_eV": 0.0, "hole_mass_mₑ": 2.2, "hole_masses_by_direction_mₑ": {"along c": 1.0, "along b": 2.7, "normal to the bc plane": 37}, "hole_density_of_states_mass_mₑ": 2.8, "effective_density_of_valence_states_at_300_K_per_cm3": 1.2e+20, "valence_top_at": "zone-boundary point k = (0.5, 0, 0)", "distance_to_the_next_valence_band_of_its_spin_eV": 0.09}, "structure": {"cell": {"a": 11.202, "b": 7.407, "c": 10.975, "beta": 109.83}, "sites": [["Fe", "4e", 0.1136, 0.1291, 0.0883], ["Te", "4e", 0.0965, 0.0096, 0.7668], ["Te", "4e", 0.2325, 0.0261, 0.4326], ["Te", "4e", 0.3659, 0.6016, 0.5722], ["Br", "4e", 0.4936, 0.2149, 0.622], ["O", "4e", 0.0384, 0.0103, 0.911], ["O", "4e", 0.0875, 0.6069, 0.834], ["O", "4e", 0.1278, 0.2394, 0.2607], ["O", "4e", 0.1465, 0.1427, 0.5298], ["O", "4e", 0.2624, 0.503, 0.6585], ["O", "4e", 0.2752, 0.5039, 0.4064], ["O", "4e", 0.2758, 0.6721, 0.0577]], "relaxed_in": "r²SCAN+U (U = 2.5 eV on Fe)", "starting_structure": "a calculated one from the Materials Project"}, "ground_state": {"method": "r²SCAN+U", "program": "dft", "energy_above_hull_meV_per_atom": 0, "magnetic_order": "antiferromagnetic"}, "notes_on_the_results": {"notes": ["The conduction band comes within 0.02 eV of its bottom at the zone-boundary point k = (0.5, 0, 0) too.", "Electrons, whose edge lies at Γ: 23.1 mₑ along c, 95 along b and 1500 normal to the bc plane, with a harmonic mean of 55. Their band comes within 0.02 eV of that edge at the zone-boundary point k = (0.5, 0, 0), where the gap counts as direct. Their density-of-states mass, with all bands and valleys, is 16.8 mₑ. At the edge's own wavevector, the next band of its spin lies 0.03 eV higher. Among the states within 0.1 eV of the edge, that vertical distance falls to zero.", "A check of the slopes at some points suggests that the interpolation makes the electrons about 8% too heavy."], "on_the_method": {"known_error": "We have no test on magnets or on bands as narrow as its electrons', whose masses depend strongly on the functional and the U, and whose real carriers often hop as small polarons."}}, "run_times": {"this_property": ["r²SCAN+U single point with band energies, 7 runs (48 atoms, 48 k-points, spin-polarised): from 3.4 min (bands at 22 k-points) to 13 min (bands at 160 k-points) on 16 vCPUs, summing to 62 min.", "BoltzTraP2, band interpolation and Boltzmann transport (48 atoms, 26 bands, 408 irreducible k-points): 5 s on 4 vCPUs (Intel Xeon).", "Together these used 16 vCPU-hours."]}}